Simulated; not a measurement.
{"formula": "Y2PdPtSb2", "space_group": "Pm", "property": "Bader charges", "method": {"name": "r²SCAN, with Bader's analysis of the density", "program": "our DFT code", "known_error": "In our tests on over 100 crystals, our DFT code's and VASP's mean charges of an element differed by 0.01 e in the median, and by about 0.3 e at most, in perchlorates, where our DFT code's match a calculation with all the electrons."}, "notes": ["Sites are numbered by element in the order of the structure's list, and are given only where an element's atoms differ by 0.05 e or more.", "A Bader charge is not an oxidation state: in a salt it's usually smaller, and in an alloy it also counts how the atoms share the space.", "Our own script averages the atoms' charges, and gives any maximum of the density on a bond between two like atoms of a non-metal or metalloid to those atoms.", "The values leave out spin–orbit coupling.", "The remaining notes are on the crystal's structure and ground state.", "The ground state's band edges weren't searched for again with spin–orbit coupling, so its gap with that may be too wide. The ground state's two gaps alone don't show whether spin–orbit coupling has inverted the bands.", "With spin–orbit coupling a gap in r²SCAN is usually too narrow, unless the bands are inverted, so it needn't be nearer the real one than the gap without."], "caution": "The crystal's structure or ground state is in some doubt; see the notes after the results.", "values": {"mean_charges_e": {"Y": 1.75, "Pd": -1.06, "Pt": -1.49, "Sb": -0.48}, "charges_of_unlike_sites_e": {"Sb1": -0.45, "Sb2": -0.61, "Sb3": -0.36, "Sb4": -0.48, "Sb5": -0.22, "Sb6": -0.49, "Sb7": -0.59, "Sb8": -0.61}, "mean_basin_volumes_Å3": {"Y": 15.6, "Pd": 23.3, "Pt": 26.8, "Sb": 30.6}}, "structure": {"cell": {"a": 8.059, "b": 4.652, "c": 15.432, "beta": 100.02}, "sites": [["Y", "1a", 0, 0, 0], ["Y", "1a", 0.2505, 0, 0.7483], ["Y", "1a", 0.5, 0, 0.499], ["Y", "1a", 0.7491, 0, 0.2489], ["Y", "1b", -0.0005, 0.5, 0.4993], ["Y", "1b", 0.2502, 0.5, 0.2486], ["Y", "1b", 0.5004, 0.5, 0.9998], ["Y", "1b", 0.7491, 0.5, 0.7488], ["Pd", "1a", 0.0623, 0, 0.1879], ["Pd", "1a", 0.5629, 0, 0.6865], ["Pd", "1a", 0.8131, 0, 0.4364], ["Pd", "1b", 0.563, 0.5, 0.1872], ["Pt", "1a", 0.3109, 0, 0.9352], ["Pt", "1b", 0.062, 0.5, 0.6875], ["Pt", "1b", 0.3109, 0.5, 0.4361], ["Pt", "1b", 0.813, 0.5, 0.9354], ["Sb", "1a", 0.1247, 0, 0.3741], ["Sb", "1a", 0.3748, 0, 0.1241], ["Sb", "1a", 0.6248, 0, 0.8744], ["Sb", "1a", 0.8748, 0, 0.6241], ["Sb", "1b", 0.1251, 0.5, 0.8742], ["Sb", "1b", 0.3746, 0.5, 0.6236], ["Sb", "1b", 0.6247, 0.5, 0.3742], ["Sb", "1b", 0.8749, 0.5, 0.1245]], "relaxed_in": "r²SCAN", "starting_structure": "a calculated one from the Open Quantum Materials Database"}, "ground_state": {"method": "r²SCAN", "program": "our DFT code", "energy_above_hull_meV_per_atom": 1, "magnetic_order": "none"}, "notes_on_the_results": {"notes": ["The remaining notes are on the crystal's structure and ground state.", "Without spin–orbit coupling, a narrow gap in r²SCAN of a compound of Sb, Te, Hg or Tl can be too wide as well as too narrow."]}, "run_times": {"this_property": ["Our DFT code, r²SCAN single point with Bader charges (24 atoms, 64 k-points): 33 s on 16 vCPUs (Intel Xeon)."]}}